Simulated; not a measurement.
{"conductor": "Cu (fcc)", "grain_boundary": "asymmetric 52.2° boundary (3 -4 0)/(2 -11 10) (Σ75)", "guest": "H", "series": ["H at the asymmetric 52.2° boundary (3 -4 0)/(2 -11 10) (Σ75) of Cu (fcc)", "2.09 guests per nm² at the asymmetric 52.2° boundary (3 -4 0)/(2 -11 10) (Σ75) of Cu (fcc)"], "method_of_the_energies": "Plane-wave PAW DFT in our DFT code, at 0 K, without vibrations or spin–orbit coupling. The periodic cell has 251 atoms, and two boundaries about 15 Å apart, which an inversion makes alike. r²SCAN relaxed its atoms (to 0.015 eV/Å, on a coarser mesh, and without the program's test for saddles) and its third vector. The energies are single points on a mesh of 20 k-points in the whole zone, in a single layer along the normal, with a Gaussian smearing of 0.15 eV extrapolated to none, and with the search for lower electronic states on. Those in PBEsol and RPBE are on r²SCAN's structures, scaled evenly to each method's own bulk volume. The plane waves fade out smoothly around 540 eV in r²SCAN, 510 eV in PBEsol and 510 eV in RPBE. The segregation energy is the mean cost of moving a guest to the boundary from the perfect crystal, so a negative one favours the boundary. In the perfect crystal the guest has the lowest of 3 forms that r²SCAN relaxed, in holes that a learned potential proposed or in an atom's place. That cell is fixed, and has 144 sites and 78 k-points. Any of the host's atoms that are gained or lost count at the bulk's energy. The clean boundary has the same cutoffs and k-points.", "method_of_the_resistance": "Landauer transmission at zero bias between two semi-infinite perfect crystals, from plane-wave PAW DFT in our DFT code, in r²SCAN, PBEsol and LAK (the meta-GGA of Lebeda, Aschebrock and Kümmel), all on one structure. The junction's potential comes from a slab of 379 atoms, with about 15 Å or more of each crystal, k-points that span 38 Å or more, a Gaussian smearing of 0.1 eV and no search for lower electronic states. Each crystal's potential comes from a bulk run of its own. The plane waves fade out smoothly around 540 eV in r²SCAN, 510 eV in PBEsol and 570 eV in LAK. The conductance per area, G, is averaged over the electrons' energies at 300 K, with the atoms at rest, and is summed over 62 inequivalent k-points in r²SCAN, on a fixed mesh of 12×10. With G₁ and G₂ the perfect crystals' ballistic conductances, the specific resistance is 1/G − (1/G₁ + 1/G₂)/2, a formula that takes the arriving electrons' directions to be randomised. 1 fΩ m² is 10⁻¹⁵ Ω m². The junction is one boundary of the periodic cell, cut midway to the next on each side, and not relaxed again. The program's second, refined self-consistent run was left out.", "structure_found_by": "The clean boundary is the lowest that r²SCAN relaxed after a search on learned potentials. Each of its repeats was given 2 guests. 2 independent searches, and one more from their best, made 3,036 trials on the learned NEP89 and PET-MAD-XS, many with annealing, that varied the guests' places and the host's atoms. The learned PET-MAD ranked the best. r²SCAN relaxed 5 candidates, and this is the lowest that ended soundly, as the relaxation's mesh ranked them. No larger repeat was tried, and the search kept the boundary to a layer about 10 Å thick. The host could rebuild, so the added resistance includes any change of the host's own form, and the segregation energy any gain that the clean boundary's search had missed.", "tests": "For three lone O and C atoms at such boundaries in Ru and Cu, finer meshes at the boundary changed the segregation energy by at most 0.025 eV (2.5%). A finer sum over k-points, with 15 Å of each crystal in place of 11, changed the added resistance by at most 3% of itself. Thicker grains weren't tested with a guest. Without one, grains about 1.7 times as thick changed the resistance by 7% in MoSi2, by 4% in Cu and by under 2% in seven other conductors. On 15 ordered grain boundaries in 11 conductors, 25 Å of each crystal in the slab changed the resistance by at most 0.5%. As a second code, SIESTA with TBtrans repeated 21 of our smaller general boundaries and faults in PBEsol, on the same structures and by the same formula. Of those, 9 had guests, and all were drawn at random. Our DFT code's whole resistance differed from SIESTA's by a median 0.9%, and by at most 19%.", "lab_check": "We found no usable measurement of what a known amount of an impurity adds to a boundary's resistance. On elemental metals' clean boundaries this method missed its lab check, as in earlier studies, since real polycrystals resisted up to several times as much. These energies haven't been compared with measurements.", "geometry": {"chosen": "At random, from the boundaries with unlike planes on the two sides that fit a small periodic cell, are turned by over 15° and lie over 10° from a symmetric one, leaving out those near Σ3 to Σ11. It stands for a general boundary, but isn't a draw from a real film's.", "lower grain": {"plane": "(3 -4 0)", "along_x": "[4 3 1]"}, "upper grain": {"plane": "(2 -11 10)", "along_x": "[5 0 -1]"}, "disorientation_deg": 52.2, "that_smallest_equivalent_rotation's_axis_from_the_boundary's_normal_deg": 90, "sigma": 75, "largest_strain_of_either_grain_in_the_plane_percent": 0.0, "r²SCAN_lattice_constants_A": [3.576, 3.576, 3.576]}, "doubts": ["Some of these results are doubtful; see the notes after them."], "guests_per_nm2": 2.09, "segregation_energy_eV": {"r²SCAN": -0.37, "PBEsol": -0.31, "RPBE": -0.3}, "resistance": {"r²SCAN": {"specific_resistance_fOhm_m2": 0.222, "conductance_per_fOhm_m2": 0.9272, "perfect_crystal's_ballistic_conductance_per_fOhm_m2": 1.17, "percent_of_channels_reflected": 20.6, "percent_that_must_reflect_for_want_of_a_channel_at_the_same_wavevector_of_this_cell": 3.0, "change_in_the_resistance_on_every_other_k_point_percent": -0.3}, "PBEsol": {"specific_resistance_fOhm_m2": 0.216, "conductance_per_fOhm_m2": 0.9334, "perfect_crystal's_ballistic_conductance_per_fOhm_m2": 1.17, "percent_of_channels_reflected": 20.1, "percent_that_must_reflect_for_want_of_a_channel_at_the_same_wavevector_of_this_cell": 3.0, "change_in_the_resistance_on_every_other_k_point_percent": -0.3}, "LAK": {"specific_resistance_fOhm_m2": 0.232, "conductance_per_fOhm_m2": 0.9181, "perfect_crystal's_ballistic_conductance_per_fOhm_m2": 1.17, "percent_of_channels_reflected": 21.3, "percent_that_must_reflect_for_want_of_a_channel_at_the_same_wavevector_of_this_cell": 3.0, "change_in_the_resistance_on_every_other_k_point_percent": -0.6}}, "its_range_across_methods_as_percent_of_their_mean": 7.1, "resistivity_that_one_such_boundary_across_a_line_every_10_nm_would_add_uOhm_cm": {"r²SCAN": 2.22, "PBEsol": 2.16, "LAK": 2.32}, "the_clean_boundary": {"r²SCAN_energy_J_m2": 0.93, "specific_resistance_fOhm_m2": {"r²SCAN": 0.196, "PBEsol": 0.195, "LAK": 0.202}}, "added_resistance": {"fOhm_m2": {"r²SCAN": 0.026, "PBEsol": 0.021, "LAK": 0.03}, "as_percent_of_the_clean": {"r²SCAN": 13.5, "PBEsol": 10.6, "LAK": 14.8}, "agreement": "Every method has the resistance rise.", "fOhm_m2_on_every_other_k_point": {"r²SCAN": 0.023, "PBEsol": 0.018, "LAK": 0.027}}, "the_boundary": {"about": "In r²SCAN, against the perfect crystal with as many atoms. An atom is disturbed if its dozen or so nearest neighbours lie, as a root mean square, over 0.25 Å from their places on either side. Those counts, the distances and the holes are of the host's atoms alone. A guest's neighbours reach to 1.25 times its shortest bond to another element, allowing for the atoms' sizes.", "guests": [{"height_over_the_boundary's_plane_A": 0.3, "neighbours_A": [["Cu", 1.7], ["Cu", 1.72], ["Cu", 1.77], ["Cu", 1.79]], "Voronoi_volume_A3": 8.6, "Bader_charge_e": -0.31}, {"height_over_the_boundary's_plane_A": 0.1, "neighbours_A": [["Cu", 1.78], ["Cu", 1.78], ["Cu", 1.84], ["Cu", 1.89], ["Cu", 1.91]], "Voronoi_volume_A3": 7.8, "Bader_charge_e": -0.29}], "the_guest_in_the_bulk": {"sort": "an added atom", "neighbours_A": [["Cu", 1.83], ["Cu", 1.83], ["Cu", 1.83], ["Cu", 1.83], ["Cu", 1.83], ["Cu", 1.83]], "Voronoi_volume_A3": 6.1, "Bader_charge_e": -0.28}, "host's_atoms_gained_by_each_repeat": -1, "with_the_guests": {"repeat's_area_A2": 95.9, "excess_volume_A3_per_A2": 0.27, "disturbed_atoms_per_nm2": 38.6, "thickness_of_their_layer_A": 6.3, "change_in_pairs_within_3.05_A_per_nm2": {"Cu–Cu": -14.6}, "shortest_distances_A": {"Cu–Cu": {"here": 2.28, "in_the_bulk": 2.53}}, "roomiest_hole's_distance_to_its_atoms_A": {"here": 2.13, "in_the_bulk": 1.79}}, "clean": {"repeat's_area_A2": 95.9, "excess_volume_A3_per_A2": 0.21, "disturbed_atoms_per_nm2": 38.6, "thickness_of_their_layer_A": 5.9, "change_in_pairs_within_3.05_A_per_nm2": {"Cu–Cu": -10.4}, "shortest_distances_A": {"Cu–Cu": {"here": 2.29, "in_the_bulk": 2.53}}, "roomiest_hole's_distance_to_its_atoms_A": {"here": 2.0, "in_the_bulk": 1.79}}}, "structure": {"repeat_in_the_plane_A": [[9.1162, 0.0, 0.0], [2.1037, 10.5187, 0.0]], "lower_crystal": {"fills_the_heights_below_A": -0.179, "vectors_A": [[0.7012, 3.5062, 0.0], [-8.415, 3.5062, 0.0], [-2.4544, 0.4909, 0.3576]], "atoms_A": [["Cu", 9.817, 3.506, 0.0]]}, "atoms_between_A": [["Cu", 0.695, 3.498, -0.01], ["Cu", 0.0, 0.0, 0.0], ["Cu", 1.408, 7.02, 0.01], ["Cu", 8.066, 7.502, 0.359], ["Cu", 6.655, 0.492, 0.372], ["Cu", 7.363, 3.998, 0.374], ["Cu", 5.612, 7.99, 0.704], ["Cu", 4.201, 0.98, 0.711], ["Cu", 4.907, 4.494, 0.719], ["Cu", 2.449, 4.985, 1.048], ["Cu", 1.746, 1.462, 1.062], ["Cu", 3.154, 8.491, 1.064], ["Cu", 9.81, 8.981, 1.439], ["Cu", 8.398, 1.954, 1.44], ["Cu", 9.121, 5.479, 1.44], ["Cu", 7.353, 9.456, 1.788], ["Cu", 5.954, 2.462, 1.79], ["Cu", 6.667, 5.965, 1.797], ["Cu", 4.203, 6.464, 2.121], ["Cu", 4.898, 9.942, 2.137], ["Cu", 3.501, 2.947, 2.142], ["Cu", 1.036, 3.429, 2.454], ["Cu", 1.754, 6.965, 2.508], ["Cu", 2.436, 10.442, 2.509], ["Cu", 8.416, 7.44, 2.869], ["Cu", 7.718, 3.948, 2.874], ["Cu", 6.979, 0.402, 2.887], ["Cu", 4.536, 0.895, 3.187], ["Cu", 5.95, 7.914, 3.21], ["Cu", 5.265, 4.445, 3.238], ["Cu", 2.794, 4.93, 3.512], ["Cu", 2.091, 1.371, 3.552], ["Cu", 3.49, 8.423, 3.582], ["Cu", 8.721, 1.866, 3.928], ["Cu", 9.483, 5.437, 3.94], ["Cu", 10.155, 8.914, 3.953], ["Cu", 6.294, 2.405, 4.253], ["Cu", 7.675, 9.347, 4.311], ["Cu", 7.036, 5.933, 4.337], ["Cu", 4.54, 6.41, 4.613], ["Cu", 3.86, 2.88, 4.643], ["Cu", 5.225, 9.839, 4.657], ["Cu", 1.369, 3.347, 4.855], ["Cu", 2.767, 10.362, 5.035], ["Cu", 2.11, 6.921, 5.048], ["Cu", 8.088, 3.91, 5.357], ["Cu", 8.795, 7.392, 5.402], ["Cu", 7.271, 0.287, 5.421], ["Cu", 4.84, 0.818, 5.605], ["Cu", 6.233, 7.825, 5.76], ["Cu", 5.667, 4.442, 5.779], ["Cu", 3.12, 4.83, 5.926], ["Cu", 2.443, 1.273, 6.038], ["Cu", 3.787, 8.387, 6.169], ["Cu", 9.004, 1.756, 6.397], ["Cu", 9.869, 5.375, 6.453], ["Cu", 10.453, 8.886, 6.506], ["Cu", 6.627, 2.336, 6.637], ["Cu", 7.936, 9.174, 6.908], ["Cu", 7.527, 6.002, 6.941], ["Cu", 4.681, 6.277, 7.091], ["Cu", 1.64, 3.179, 7.175], ["Cu", 4.262, 2.943, 7.193], ["Cu", 5.48, 9.798, 7.264], ["Cu", 3.026, 10.415, 7.63], ["Cu", 2.343, 6.985, 7.657], ["Cu", 8.364, 3.753, 7.785], ["Cu", 5.196, 0.753, 7.901], ["Cu", 7.538, 0.185, 8.074], ["Cu", 6.224, 7.661, 8.261], ["Cu", 2.916, 4.735, 8.32], ["Cu", 6.114, 4.78, 8.449], ["Cu", 9.347, 7.963, 8.553], ["Cu", 2.829, 1.44, 8.566], ["H", 4.39, 10.209, 8.749], ["Cu", 9.744, 5.518, 8.919], ["Cu", 3.915, 8.503, 8.953], ["H", 8.966, 0.417, 8.967], ["Cu", 6.57, 2.44, 8.977], ["Cu", 1.097, 3.11, 9.416], ["Cu", 4.328, 6.18, 9.518], ["Cu", 7.489, 9.307, 9.536], ["Cu", 4.444, 3.515, 9.732], ["Cu", 7.674, 6.526, 9.786], ["Cu", 10.885, 9.594, 10.027], ["Cu", 4.828, 1.139, 10.118], ["Cu", 8.022, 4.081, 10.172], ["Cu", 2.089, 7.128, 10.191], ["Cu", 8.476, 1.596, 10.199], ["Cu", 5.111, 10.163, 10.518], ["Cu", 2.453, 4.698, 10.691], ["Cu", 5.698, 7.746, 10.737], ["Cu", 2.75, 2.158, 10.919], ["Cu", 5.947, 5.137, 11.023], ["Cu", 9.097, 8.171, 11.126], ["Cu", 6.741, 0.174, 11.19], ["Cu", 6.307, 2.673, 11.353], ["Cu", 9.435, 5.686, 11.441], ["Cu", 3.498, 8.666, 11.62], ["Cu", 1.017, 0.657, 11.731], ["Cu", 0.653, 3.183, 11.781], ["Cu", 3.883, 6.231, 11.941], ["Cu", 7.012, 9.302, 12.113], ["Cu", 4.197, 3.726, 12.232], ["Cu", 7.357, 6.737, 12.32], ["Cu", 4.526, 1.233, 12.423], ["Cu", 10.528, 9.696, 12.639], ["Cu", 7.691, 4.245, 12.659], ["Cu", 8.067, 1.703, 12.761], ["Cu", 1.743, 7.226, 12.761], ["Cu", 2.075, 4.748, 13.113], ["Cu", 4.876, 10.252, 13.161], ["Cu", 5.287, 7.787, 13.243], ["Cu", 2.408, 2.252, 13.329], ["Cu", 5.608, 5.281, 13.534], ["Cu", 8.746, 8.285, 13.678], ["Cu", 6.323, 0.262, 13.731], ["Cu", 5.954, 2.77, 13.796], ["Cu", 9.097, 5.788, 13.953], ["Cu", 3.166, 8.783, 14.174], ["Cu", 9.421, 3.282, 14.242], ["Cu", 0.683, 0.768, 14.262], ["Cu", 3.506, 6.304, 14.401], ["Cu", 6.648, 9.346, 14.682], ["Cu", 3.84, 3.809, 14.708], ["Cu", 4.18, 1.323, 14.834], ["Cu", 7.015, 6.824, 14.835]], "upper_crystal": {"fills_the_heights_above_A": 14.99, "vectors_A": [[9.1162, 0.0, 0.0], [2.1037, 10.5187, 0.0], [0.3506, -2.5011, 0.1192]], "atoms_A": [["Cu", 6.999, 6.819, 14.93]]}}, "notes_on_the_results": {"doubts": ["The host has changed its form, which the added resistance includes. With the guests taken out again, r²SCAN relaxes it to 0.11 eV a repeat above the clean form, where it has 0.182 fΩ m² against the clean form's 0.196.", "Atoms in the middle between the two boundaries lie up to 0.2 Å from the crystal's sites, so the junction is strained where it meets the perfect crystals, and a longer cell may give other values.", "In r²SCAN, PBEsol and LAK: a crystal's potential in the slab strays from its bulk's by over 0.15 eV somewhere, so the slab may be too short."]}, "run_times": ["search for the boundary's low forms, on the learned potentials NEP89, PET-MAD-XS and PET-MAD, 3 runs: 4,220 to 4,316 s each on 32 vCPUs (AMD EPYC).", "anneals by molecular dynamics, and relaxations with a learned potential, and not DFT (251 atoms): 1,049 s on one shared H100.", "r²SCAN relaxation of a form of the boundary, in our DFT code, 5 runs (249 to 253 atoms): 14 to 23 s each on one H100.", "r²SCAN single points of the grains' perfect crystals, in our DFT code, 2 runs (1 atoms): 8 to 14 s each on one H200.", "r²SCAN relaxation of the clean boundary, in our DFT code (249 atoms): 11 s on one H200.", "relaxations of the guest in the perfect crystal's holes, on the learned potential PET-MAD (145 atoms): 55 s on 32 vCPUs (Intel Xeon).", "r²SCAN relaxation of the guest in the perfect crystal, in our DFT code, 3 runs (144 to 145 atoms): 13 to 20 s each on one H200.", "r²SCAN single point of the perfect supercell, in our DFT code (144 atoms): 45 s on 16 vCPUs (AMD EPYC).", "r²SCAN single point of the guest in the perfect crystal, in our DFT code (145 atoms): 87 s on one H200.", "r²SCAN single point of the perfect supercell, in our DFT code (144 atoms): 127 s on one H200.", "PBEsol relaxation of the bulk, in our DFT code (1 atoms): 6 s on 16 vCPUs (AMD EPYC).", "PBEsol single point of the guest in the perfect crystal, in our DFT code (145 atoms): 83 s on one H200.", "PBEsol single point of the perfect supercell, in our DFT code (144 atoms): 35 s on one H200.", "RPBE relaxation of the bulk, in our DFT code (1 atoms): 6 s on 16 vCPUs (AMD EPYC).", "RPBE single point of the guest in the perfect crystal, in our DFT code (145 atoms): 66 s on one H200.", "RPBE single point of the perfect supercell, in our DFT code (144 atoms): 41 s on one H200.", "r²SCAN single point of the bicrystal with its guests, in our DFT code (251 atoms): 103 s on one H100.", "PBEsol single point of the bicrystal with its guests, in our DFT code (251 atoms): 50 s on one H100.", "PBEsol single points of the grains' perfect crystals, in our DFT code (1 atoms): 14 s on one H200.", "RPBE single point of the bicrystal with its guests, in our DFT code (251 atoms): 46 s on one H100.", "RPBE single points of the grains' perfect crystals, in our DFT code (1 atoms): 12 s on one H200.", "r²SCAN single point of the bicrystal, in our DFT code (249 atoms): 128 s on one H200.", "PBEsol single point of the bicrystal, in our DFT code (249 atoms): 43 s on one H200.", "RPBE single point of the bicrystal, in our DFT code (249 atoms): 45 s on one H200.", "r²SCAN transmission in our DFT code, 2 runs (377 to 379 atoms): 261 to 284 s each on one H100.", "PBEsol transmission in our DFT code (379 atoms): 273 s on one H100.", "LAK transmission in our DFT code (379 atoms): 302 s on one H100.", "r²SCAN transmission in our DFT code (378 atoms): 236 s on one H200.", "PBEsol transmission in our DFT code (378 atoms): 226 s on one H200.", "LAK transmission in our DFT code (378 atoms): 264 s on one H200.", "r²SCAN relaxation of the boundary with its guests taken out again, in our DFT code (247 atoms): 15 s on one H100."]}